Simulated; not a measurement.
{"material": "amorphous Ta₀.₈Nb₀.₂O₁.₅₂N₀.₆₅ on monolayer MoS₂", "family": "amorphous insulators on monolayer channels", "design": {"channel": "MoS2", "host": "Ta", "guest": "Nb", "share": 0.2, "nitrogen": 0.3}, "what": "one cell of amorphous Ta₀.₈Nb₀.₂O₁.₅₂N₀.₆₅", "formula": "Nb6Ta24N20O45", "method": "Quenched from the melt with the learned potential PET-MAD, which also gave the vibrations, and relaxed with its cell in r²SCAN (our DFT code). The gap with vibrations is from one snapshot, so its difference from the gap at rest is noisy. A gap is at Γ. It passes over one filled level for every 20 anions, and up to as many empty ones that are spread over fewer than ten atoms. The optical permittivity is from r²SCAN in VASP.", "check_against_measurements": {"summary": "This method failed its check, against 20 barriers for holes by photoemission on MoS₂ and WS₂ of one or more layers. A change of insulator was 1.31 eV off (root mean square), where 0.5 was allowed and predicting no change gives 1.28. The values were 1.0 eV off, and the worst, one each of TiO₂ and ZnO, 2.5 eV. Three changes of channel on silica were 0.95 eV off, against 0.57. Six conduction edges by internal photoemission were from 0.4 eV too low to 1.4 eV too high. These figures are from before hydrogen was tethered to the anions in the melt. The channel's gap, which the barrier for electrons subtracts, is unchecked, as are the density, the permittivity and the bonds.", "properties": {}}, "caveats": ["By our own rule, a cell is partly crystallised if its cations' strongest Bragg peak is over half a perfect crystal's. Glassy ones have 0.15 to 0.4 of it, and some lie between.", "The hybrid's gaps of these glasses can miss those of real films by about 2 eV either way. Silica's is 9.9 eV against a measured 8.9 (Afanas'ev and Stesmans, 2000)."], "quench_ps": 13.8, "partly_crystallised": false, "density_g_cm3": 6.669, "optical_permittivity_zz": 4.911, "gap_ev": {"r2scan": 2.741, "hse06": 3.535, "dielectric_dependent_pbe0": 3.929, "dielectric_dependent_pbe0_with_vibrations": 3.678}, "cations": {"Nb": {"anions_around": 4.833, "median_bond_angstrom": 1.928}, "Ta": {"anions_around": 5.5, "median_bond_angstrom": 1.987}}, "largest_force_left_ev_angstrom": 0.055, "structure_from_learned_potential": {"lattice_angstrom": [[11.379, 0.0, 0.0], [0.0, 11.379, 0.0], [0.0, 0.0, 11.379]], "sites_fractional": [["O", 0.1456, 0.2584, 0.2588], ["O", 0.952, 0.8395, 0.8096], ["O", 0.688, 0.9857, 0.8808], ["Ta", 0.6702, 0.6375, 0.3181], ["Nb", 0.8652, 0.4937, 0.5166], ["N", 0.913, 0.0574, 0.8956], ["O", 0.8293, 0.0205, 0.4922], ["O", 0.9566, 0.7922, 0.0168], ["Ta", 0.0321, 0.4162, 0.7974], ["Ta", 0.067, 0.7362, 0.8582], ["Ta", 0.6556, 0.3606, 0.3594], ["Nb", 0.1844, 0.6477, 0.3225], ["N", 0.4062, 0.3308, 0.8129], ["O", 0.6349, 0.4373, 0.7508], ["Ta", 0.5304, 0.5138, 0.1248], ["O", 0.426, 0.8404, 0.0461], ["Ta", 0.0666, 0.1398, 0.9168], ["N", 0.5577, 0.6723, 0.1643], ["O", 0.3114, 0.74, 0.2515], ["N", 0.2995, 0.1608, 0.6469], ["N", 0.54, 0.0888, 0.6797], ["Ta", 0.1259, 0.341, 0.3949], ["Ta", 0.1704, 0.8332, 0.582], ["O", 0.1809, 0.3968, 0.7208], ["N", 0.2247, 0.9574, 0.6881], ["Nb", 0.5953, 0.4943, 0.5962], ["O", 0.9725, 0.4581, 0.6518], ["O", 0.0704, 0.1207, 0.0845], ["O", 0.2789, 0.3403, 0.4829], ["N", 0.4281, 0.0835, 0.9728], ["N", 0.3344, 0.8411, 0.5336], ["Nb", 0.4783, 0.1796, 0.0982], ["Ta", 0.9561, 0.9907, 0.3961], ["Ta", 0.478, 0.7484, 0.5099], ["O", 0.37, 0.6183, 0.4562], ["O", 0.7683, 0.1217, 0.6968], ["Ta", 0.4914, 0.1092, 0.3517], ["O", 0.8815, 0.3236, 0.8248], ["N", 0.6045, 0.1155, 0.1797], ["Ta", 0.3196, 0.9335, 0.9531], ["Ta", 0.7141, 0.7267, 0.7134], ["Ta", 0.4549, 0.8039, 0.2086], ["Ta", 0.1375, 0.0979, 0.621], ["O", 0.0503, 0.1641, 0.74], ["O", 0.2545, 0.9764, 0.1071], ["O", 0.7935, 0.6741, 0.1904], ["O", 0.3593, 0.1603, 0.2163], ["O", 0.1217, 0.0095, 0.3122], ["O", 0.1246, 0.7151, 0.4585], ["N", 0.6297, 0.2188, 0.887], ["N", 0.5049, 0.2897, 0.3649], ["N", 0.7315, 0.3893, 0.5174], ["N", 0.2134, 0.4874, 0.3446], ["Ta", 0.5488, 0.0678, 0.845], ["Nb", 0.9318, 0.7527, 0.1822], ["O", 0.1293, 0.7225, 0.7077], ["O", 0.7583, 0.2599, 0.2781], ["Ta", 0.6812, 0.0195, 0.5893], ["O", 0.4216, 0.9355, 0.8074], ["N", 0.0665, 0.9593, 0.5284], ["N", 0.4506, 0.4217, 0.5842], ["O", 0.7422, 0.7645, 0.8721], ["O", 0.5299, 0.5281, 0.9572], ["O", 0.466, 0.9561, 0.2708], ["O", 0.8041, 0.6058, 0.6589], ["O", 0.8061, 0.9586, 0.0926], ["O", 0.0351, 0.5674, 0.8722], ["O", 0.9229, 0.8512, 0.3197], ["O", 0.8126, 0.206, 0.0359], ["O", 0.1988, 0.0491, 0.8995], ["O", 0.4085, 0.4771, 0.2286], ["O", 0.666, 0.4667, 0.2142], ["O", 0.3869, 0.067, 0.4666], ["O", 0.5401, 0.9036, 0.5751], ["Ta", 0.7977, 0.1858, 0.8496], ["Ta", 0.3227, 0.3255, 0.6676], ["O", 0.5123, 0.3375, 0.0571], ["O", 0.9779, 0.4172, 0.4132], ["N", 0.5717, 0.5212, 0.41], ["Ta", 0.5454, 0.3753, 0.8781], ["N", 0.0559, 0.6557, 0.2148], ["Ta", 0.3907, 0.4562, 0.4042], ["Ta", 0.7796, 0.1262, 0.1698], ["O", 0.6258, 0.0823, 0.4414], ["Nb", 0.1865, 0.0963, 0.1987], ["N", 0.5685, 0.7676, 0.369], ["O", 0.9094, 0.0946, 0.2724], ["N", 0.5659, 0.6679, 0.6414], ["N", 0.8039, 0.6143, 0.4214], ["Ta", 0.8362, 0.9063, 0.9354], ["O", 0.7483, 0.8683, 0.6432], ["O", 0.0893, 0.3046, 0.9195], ["O", 0.2011, 0.8064, 0.9249], ["Ta", 0.3866, 0.9941, 0.6297], ["O", 0.093, 0.2042, 0.4938]]}, "structure_after_r2scan": {"lattice_angstrom": [[11.266, -0.2, -0.048], [-0.2, 11.26, -0.159], [-0.048, -0.159, 11.588]], "sites_fractional": [["O", 0.1349, 0.2546, 0.2567], ["O", 0.9264, 0.816, 0.8068], ["O", 0.6895, 0.9991, 0.8851], ["Ta", 0.674, 0.6431, 0.3197], ["Nb", 0.8683, 0.4973, 0.525], ["N", 0.9166, 0.0489, 0.8947], ["O", 0.8343, 0.0313, 0.494], ["O", 0.9565, 0.7986, 0.0168], ["Ta", 0.0406, 0.4116, 0.7984], ["Ta", 0.0562, 0.7319, 0.8578], ["Ta", 0.6587, 0.3682, 0.36], ["Nb", 0.1824, 0.6423, 0.3249], ["N", 0.4035, 0.3291, 0.8114], ["O", 0.6304, 0.4511, 0.7525], ["Ta", 0.5297, 0.5097, 0.1276], ["O", 0.4234, 0.8382, 0.0472], ["Ta", 0.0746, 0.1393, 0.9101], ["N", 0.5538, 0.6713, 0.1663], ["O", 0.31, 0.7349, 0.2521], ["N", 0.2966, 0.1613, 0.6377], ["N", 0.5401, 0.0887, 0.6805], ["Ta", 0.1206, 0.3334, 0.3948], ["Ta", 0.1667, 0.8218, 0.5836], ["O", 0.1856, 0.4054, 0.7103], ["N", 0.2201, 0.9558, 0.685], ["Nb", 0.5971, 0.4973, 0.5947], ["O", 0.9627, 0.4388, 0.6624], ["O", 0.0739, 0.1238, 0.0739], ["O", 0.271, 0.3328, 0.4784], ["N", 0.434, 0.082, 0.9777], ["N", 0.3353, 0.8305, 0.5414], ["Nb", 0.4798, 0.1796, 0.1055], ["Ta", 0.9668, 0.0151, 0.4023], ["Ta", 0.4836, 0.7468, 0.5084], ["O", 0.3645, 0.6161, 0.4492], ["O", 0.7724, 0.1276, 0.7], ["Ta", 0.4924, 0.1072, 0.3569], ["O", 0.8966, 0.3135, 0.8424], ["N", 0.6051, 0.1135, 0.1844], ["Ta", 0.3205, 0.9298, 0.954], ["Ta", 0.7283, 0.7353, 0.7149], ["Ta", 0.4533, 0.8022, 0.2073], ["Ta", 0.1364, 0.0904, 0.6158], ["O", 0.0521, 0.1565, 0.7345], ["O", 0.2498, 0.9748, 0.0994], ["O", 0.7929, 0.6865, 0.1962], ["O", 0.3568, 0.1609, 0.219], ["O", 0.1279, 0.0094, 0.3051], ["O", 0.1212, 0.6956, 0.464], ["N", 0.6326, 0.2267, 0.8795], ["N", 0.5079, 0.2899, 0.363], ["N", 0.7285, 0.3935, 0.5215], ["N", 0.2081, 0.4784, 0.3388], ["Ta", 0.5479, 0.072, 0.8449], ["Nb", 0.9352, 0.7675, 0.1853], ["O", 0.1147, 0.7189, 0.7082], ["O", 0.7608, 0.2705, 0.277], ["Ta", 0.686, 0.0268, 0.5897], ["O", 0.4163, 0.9388, 0.8048], ["N", 0.0662, 0.9423, 0.523], ["N", 0.446, 0.426, 0.58], ["O", 0.7195, 0.7723, 0.8743], ["O", 0.5274, 0.5272, 0.963], ["O", 0.4633, 0.9565, 0.2715], ["O", 0.8178, 0.6114, 0.6593], ["O", 0.8033, 0.9599, 0.0949], ["O", 0.0373, 0.5629, 0.8766], ["O", 0.9281, 0.8715, 0.3163], ["O", 0.811, 0.2022, 0.0378], ["O", 0.2029, 0.0468, 0.8954], ["O", 0.4076, 0.4662, 0.2293], ["O", 0.6673, 0.4755, 0.2193], ["O", 0.3871, 0.0609, 0.4673], ["O", 0.5425, 0.9057, 0.5684], ["Ta", 0.7996, 0.1791, 0.859], ["Ta", 0.3252, 0.3283, 0.666], ["O", 0.5211, 0.3344, 0.0549], ["O", 0.9792, 0.4141, 0.4266], ["N", 0.5689, 0.5261, 0.4129], ["Ta", 0.5463, 0.3797, 0.8754], ["N", 0.0555, 0.6674, 0.219], ["Ta", 0.3865, 0.4538, 0.4006], ["Ta", 0.7807, 0.1289, 0.1726], ["O", 0.6285, 0.0908, 0.4445], ["Nb", 0.1854, 0.0975, 0.1925], ["N", 0.5677, 0.7708, 0.3672], ["O", 0.9112, 0.1048, 0.2721], ["N", 0.58, 0.6745, 0.6359], ["N", 0.8034, 0.6086, 0.423], ["Ta", 0.832, 0.9039, 0.9407], ["O", 0.751, 0.8794, 0.6459], ["O", 0.1156, 0.3043, 0.9085], ["O", 0.1966, 0.8045, 0.9194], ["Ta", 0.3866, 0.9922, 0.6276], ["O", 0.0711, 0.1748, 0.4763]]}, "run_times": ["r²SCAN and HSE06 on the channel in our DFT code, 2 runs (3 to 12 atoms): 8 to 30 s each on 16 vCPUs (AMD EPYC, Intel Xeon).", "melt, quench and vibrations of the glass with PET-MAD, 6 runs (95 atoms): 1,629 to 1,989 s each on 4 vCPUs (AMD EPYC).", "r²SCAN relaxation of the glass in our DFT code, 6 runs (95 atoms): 158 to 408 s each on 16 vCPUs (AMD EPYC, Intel Xeon).", "levels of the glass in our DFT code, once with HSE06 and twice with dielectric-dependent PBE0, 6 runs (95 atoms): 181 to 330 s each on 16 vCPUs (AMD EPYC, Intel Xeon).", "melt and quench of the film with PET-MAD, 16 runs (123 atoms): 749 to 2,502 s each on 4 vCPUs (AMD EPYC, Intel Xeon).", "relaxation of the sheet on the film with PET-MAD and D3, 16 runs (159 atoms): 162 to 1,075 s each on 4 vCPUs (AMD EPYC, Intel Xeon).", "r²SCAN+rVV10 relaxation of the stack in our DFT code, 16 runs (159 atoms): 79 to 148 s each on 16 vCPUs (AMD EPYC, Intel Xeon)."]}